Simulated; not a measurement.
{"formula": "Mn3In2Sb3O14", "space_group": "C2/m", "property": "electronic permittivity and Born charges", "method": {"name": "HSE06 perturbation theory, with the ions held, on the structure from r²SCAN+U (U = 1.7 eV on Mn), in its magnetic order", "program": "dft", "known_error": "In our tests of HSE06 on 15 magnetic insulators, beside four in which it gave no value or didn't finish, the electronic permittivity was typically 6% from the measured one, and no crystal's mean error was much over 10%, except in two compounds of Eu, whose values were 20 and 51% too high."}, "notes": ["The indices and the reflectance, at normal incidence, hold well below the gap and above the vibrations, and the polarisability is by Clausius and Mossotti's relation. A single permittivity is a mean over directions, and the single index and the reflectance follow from the mean electronic permittivity. The principal indices are listed lowest first, and the birefringence is their spread.", "Tensors have x along a and y in the plane of a and b, and a Born tensor is that of the atom at its site's listed position, with a row for each direction of the field. An element's sites are numbered in the structure's order.", "The values leave out spin–orbit coupling.", "The remaining notes are on the crystal's structure and ground state.", "In our tests on oxides of divalent Mn or Ni, the gap in r²SCAN with a U was mostly too narrow, by up to 1.8 eV.", "r²SCAN+U can choose the wrong magnetic order, or give one to a crystal that really has none."], "caution": "Some of these results are doubtful; see the notes after them.", "values": {"electronic_permittivity": 4.17, "refractive_index": 2.04, "principal_refractive_indices": [1.998, 2.06, 2.07], "birefringence": 0.071, "reflectance_below_the_gap": 0.117, "electronic_polarisability_Å3_per_formula_unit": 31.8, "electronic_permittivity_tensor": [[4.22, 0, 0.07], [0, 4.28, 0], [0.07, 0, 4.01]], "born_charges_e": [{"site": "Mn1", "mean": 2.59, "tensor": [[2.62, 0, 0.16], [0, 2.6, 0], [0.03, 0, 2.57]]}, {"site": "Mn2", "mean": 3.39, "tensor": [[3.49, 0, 0.7], [0, 3.66, 0], [0.56, 0, 3.04]]}, {"site": "Mn3", "mean": 2.55, "tensor": [[2.68, 0, -0.07], [0, 2.59, 0], [0.08, 0, 2.38]]}, {"site": "In", "mean": 3.58, "tensor": [[3.44, -0.36, 0.01], [-0.11, 3.75, -0.17], [-0.17, -0.14, 3.56]]}, {"site": "Sb1", "mean": 4.88, "tensor": [[4.98, 0, 0.13], [0, 5.03, 0], [0.56, 0, 4.62]]}, {"site": "Sb2", "mean": 5.04, "tensor": [[5.11, -0.09, -0.16], [-0.12, 4.99, 0.04], [-0.02, 0.03, 5.04]]}, {"site": "O1", "mean": -2.08, "tensor": [[-2.07, 0, -0.07], [0, -2.22, 0], [-0.01, 0, -1.95]]}, {"site": "O2", "mean": -2.22, "tensor": [[-2.01, 0, -0.09], [0, -3.02, 0], [-0.12, 0, -1.62]]}, {"site": "O3", "mean": -2.12, "tensor": [[-2.38, 0, 0.16], [0, -1.85, 0], [0.15, 0, -2.14]]}, {"site": "O4", "mean": -2.27, "tensor": [[-1.89, 0.33, -0.2], [0.34, -2.17, 0.44], [-0.27, 0.45, -2.75]]}, {"site": "O5", "mean": -2.19, "tensor": [[-2.6, 0.69, 0.04], [0.7, -2.12, 0.21], [0.05, 0.26, -1.85]]}]}, "structure": {"cell": {"a": 12.165, "b": 7.097, "c": 7.252, "beta": 124.18}, "sites": [["Mn", "2a", 0, 0, 0], ["Mn", "2b", 0, 0.5, 0], ["Mn", "2c", 0, 0, 0.5], ["In", "4f", 0.25, 0.25, 0.5], ["Sb", "2d", 0, 0.5, 0.5], ["Sb", "4e", 0.25, 0.25, 0], ["O", "4i", 0.1271, 0, 0.3815], ["O", "4i", 0.1701, 0, 0.9372], ["O", "4i", 0.4034, 0, 0.6392], ["O", "8j", 0.119, 0.289, 0.6782], ["O", "8j", 0.1285, 0.3009, 0.0901]], "relaxed_in": "r²SCAN+U (U = 1.7 eV on Mn)", "starting_structure": "a calculated one from the Materials Project"}, "ground_state": {"method": "r²SCAN+U", "program": "dft", "energy_above_hull_meV_per_atom": 40, "magnetic_order": "ferrimagnetic", "kind_of_order_is_decided_in_this_method": false}, "notes_on_the_results": {"notes": ["Where the gap without exact exchange is narrow or closed, as it is here, HSE06's electronic permittivity can be far off.", "The structure's stability wasn't tested in HSE06. In r²SCAN+U a vibration at Γ is imaginary, at 35i cm⁻¹.", "The remaining notes are on the crystal's structure and ground state.", "The magnetic order is undecided, since the lowest states are too close to rank with confidence."]}, "run_times": {"this_property": ["HSE06 single point (22 atoms, 3×3×3 k-mesh, spin-polarised): 3.6 min on 16 vCPUs (Intel Xeon).", "HSE06 DFPT permittivity and Born charges with their ground state (22 atoms, 3×3×3 k-mesh, further k-points of its own for the field's response, spin-polarised): 6.8 min on 32 vCPUs (Intel Xeon).", "Together these used 4.6 vCPU-hours."]}}